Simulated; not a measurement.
{"formula": "ZnGeO3", "space_group": "R3c", "property": "band gap under pressure", "method": {"name": "r²SCAN, from cells of slightly less and more volume with the shape and atoms relaxed, at 0 K", "program": "dft", "known_error": "In our tests of r²SCAN on nine mostly stiff crystals without moments, the gap's dE/d ln V was on average 1.0 eV from the measured one and its dE/dP 7 meV per GPa, though a soft crystal's error per GPa can be many times that."}, "notes": ["The remaining notes are on the crystal's structure and ground state.", "The gap of an oxide of Zn, Cd, In or tetravalent Sn in r²SCAN is often half the real one."], "structure": {"cell": {"a": 5.016, "c": 13.052}, "sites": [["Zn", "6a", 0, 0, 0], ["Ge", "6a", 0, 0, 0.2238], ["O", "18b", 0.0542, 0.345, 0.2967]], "relaxed_in": "r²SCAN", "starting_structure": "a calculated one from the Open Quantum Materials Database"}, "values": {"gap_slope_with_pressure_meV_per_GPa": 51.2, "gap_slope_with_log_volume_eV": -11.4, "least_direct_gap_slope_with_log_volume_eV": -11.4, "hydrostatic_bulk_modulus_GPa": 223}, "ground_state": {"method": "r²SCAN", "program": "dft", "energy_above_hull_meV_per_atom": 81, "band_gap_eV": 2.45, "magnetic_order": "none"}, "notes_on_the_results": {"notes": ["With 2% less and more volume (steps of 0.02 in ln V), and the shape and atoms relaxed, the pressure changes by +4.67 and −4.25 GPa, which is a bulk modulus of 223 GPa. Each 1% of volume changes a by 0.28% and c by 0.44%.", "The r²SCAN gap changes by +232 meV when squeezed and by −224 meV when stretched, so dE/d ln V is −11.41 eV and dE/dP is 51.2 meV per GPa.", "The gap stays direct, so the least direct gap has nearly the same slope.", "The remaining notes are on the crystal's structure and ground state.", "Another structure of this formula, one from the Materials Project in space group R-3, lies 65 meV per atom below the crystal."]}, "run_times": {"this_property": ["r²SCAN relaxation in a fixed cell, 5 runs (10 atoms, 432 k-points): from 7 s (3 steps) to 35 s (6 steps) on 16 vCPUs, summing to 99 s.", "r²SCAN single point with band energies, 3 runs (10 atoms, bands at 32 k-points): from 13 s (100 k-points) to 15 s (98 k-points) on 4 vCPUs (Intel Xeon), summing to 42 s.", "Together these used 29 vCPU-minutes."]}}